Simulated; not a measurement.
{"formula": "Sr3Pt4Zn4", "space_group": "Immm", "property": "relaxed structure and formation energy", "method": {"name": "r²SCAN", "program": "our DFT code", "known_error": "On alloys and other crystals with few anions or none in our tests, it missed measured formation enthalpies by 0.05 eV per atom and volumes by 1.5% on average. Its competing phases and elements may have used any of our builds. Put on one zero, their energies agreed within 0.13 meV per atom in nine of ten, but about one magnetic run in fifty ended in another state."}, "notes": ["A learned potential took the relaxation's first steps, and DFT finished it. No distortion of lower symmetry was looked for, except any that an order of spins or orbitals brings, so the crystal may be unstable against one.", "The values with spin–orbit coupling rest on a further run, with no atom moved. All the others leave it out. In our tests on six compounds, our DFT code and VASP differed by 0.01 eV per atom on average in the coupling's effect on the formation energy.", "The hull is built from a list of measured and predicted phases of these elements, in the same method. Most of those were relaxed by a learned potential and then loosely by DFT, which in a few left the potential's cell as it was.", "In our tests the cohesive energies of 22 transition metals missed by 0.4 eV per atom on average, and a compound carries its elements' errors in proportion.", "The states at the Fermi level are averaged over about 0.1 eV.", "A label such as Sr1 counts that element's sites, in the structure's order.", "The formation energy is relative to fcc Sr (ferromagnetic in r²SCAN, unlike the real metal; the moments lower that metal by about 8 meV per Sr atom), fcc Pt and hcp Zn.", "Our list of phases has no other structure of this formula, so none was compared."], "values": {"formation_energy_eV_per_atom": -0.759, "energy_above_hull_meV_per_atom": 12, "cohesive_energy_eV_per_atom": 3.85, "band_gap_eV": 0.0, "states_at_fermi_level_per_eV_per_atom": 0.37, "unenhanced_sommerfeld_coefficient_mJ_per_K2_per_mol_of_atoms": 0.87, "density_g_per_cm3": 9.03, "volume_Å3_per_atom": 21.82, "magnetic_order": "none", "formation_energy_with_spin_orbit_eV_per_atom": -0.723, "band_gap_with_spin_orbit_eV": 0.0, "states_at_fermi_level_with_spin_orbit_per_eV_per_atom": 0.41, "dimensions_of_bonding": 3, "is_polar": false, "nearest_neighbours_Å": {"Pt–Zn": 2.5, "Sr–Zn": 3.28, "Sr–Pt": 3.29}, "neighbours": {"Sr1": "8 Pt at 3.31 Å and 4 Zn at 3.38 Å", "Sr2": "8 Zn (4 at 3.28 and 4 at 3.43 Å) and 6 Pt (4 at 3.29 and 2 at 3.31 Å)", "Pt1": "2 Zn at 2.50 Å, 1 Pt at 2.66 Å and 6 Sr at 3.31 Å", "Pt2": "5 Zn (1 at 2.51 and 4 at 2.56 Å) and 4 Sr at 3.29 Å", "Zn1": "4 Pt at 2.56 Å, 4 Zn at 3.03 Å and 4 Sr at 3.43 Å [distorted cuboctahedron]", "Zn2": "3 Pt (2 at 2.50 and 1 at 2.51 Å) and 6 Sr (4 at 3.28 and 2 at 3.38 Å)"}, "lowest_mixture_of_other_formulas": [{"formula": "SrPtZn", "space_group": "P6_3/mmc", "share_of_atoms": 0.636, "formation_energy_eV_per_atom": -0.778, "structure_is_from": "Alexandria"}, {"formula": "SrPt3Zn2", "space_group": "P6/mmm", "share_of_atoms": 0.182, "formation_energy_eV_per_atom": -0.828, "structure_is_from": "Alexandria"}, {"formula": "SrPt2Zn3", "space_group": "P6/mmm", "share_of_atoms": 0.182, "formation_energy_eV_per_atom": -0.689, "structure_is_by_analogy": true}], "energy_above_that_mixture_meV_per_atom": 12}, "structure": {"cell": {"a": 4.284, "b": 4.292, "c": 26.105}, "sites": [["Sr", "2a", 0, 0, 0], ["Sr", "4j", 0.5, 0, 0.3525], ["Pt", "4i", 0, 0, 0.449], ["Pt", "4j", 0.5, 0, 0.1964], ["Zn", "4i", 0, 0, 0.2501], ["Zn", "4j", 0.5, 0, 0.1]], "relaxed_in": "r²SCAN", "before_relaxation": {"source": "a calculated one from the Alexandria database", "space_group": "Immm", "cell": {"a": 4.265, "b": 4.35, "c": 26.556}, "sites": [["Sr", "2a", 0, 0, 0], ["Sr", "4j", 0.5, 0, 0.3528], ["Pt", "4i", 0, 0, 0.4494], ["Pt", "4j", 0.5, 0, 0.1952], ["Zn", "4i", 0, 0, 0.2505], ["Zn", "4j", 0.5, 0, 0.0992]]}}, "notes_on_the_results": {"notes": ["The relaxed crystal is itself among the listed phases, one from Alexandria.", "No lower state came from starting with parallel or opposed spins."]}, "run_times": {"relaxation_and_ground_state": ["The learned potential PET-MAD, first guess at the structure, which DFT may not use (11 atoms): 21 s on 4 vCPUs (AMD EPYC).", "Our DFT code, r²SCAN single point, 9 runs (11 atoms): from 9 s (144 k-points, light settings) to 31 s (400 k-points) on 4 vCPUs (AMD EPYC), summing to 2.5 min.", "Our DFT code, r²SCAN single point, 4 runs (22 atoms, spin-polarised, light settings): from 17 s (64 k-points) to 21 s (100 k-points) on 16 vCPUs (AMD EPYC), summing to 77 s.", "Our DFT code, r²SCAN relaxation (11 atoms, 144 k-points, 5 steps): 10 s on 16 vCPUs (AMD EPYC).", "Our DFT code, r²SCAN single point with band energies (11 atoms, 200 k-points, bands at 204 k-points): 20 s on 16 vCPUs (AMD EPYC).", "Our DFT code, r²SCAN single point with density of states (11 atoms, 147 k-points, 1,176-point k-mesh for the density of states): 15 s on 16 vCPUs (AMD EPYC).", "Our DFT code, r²SCAN+SOC single point with density of states (11 atoms, 147 k-points, 1,176-point k-mesh for the density of states): 59 s on 16 vCPUs (AMD EPYC).", "Together these used 60 vCPU-minutes."]}}